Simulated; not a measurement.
{"property": "binding of a point defect to a dislocation", "host": "ZnS", "host_structure": "zinc-blende", "dislocation": "perfect screw dislocation", "burgers_vector": "1/2⟨110⟩, 3.81 Å long", "line": "⟨110⟩", "form": "shuffle set, in the middle of a six-membered ring (rings as seen along the line)", "defect": "interstitial Li", "series": ["Interstitials at the perfect screw dislocation (shuffle set) in ZnS, by defect", "Interstitial Li at the dislocations of ZnS, by dislocation"], "definition": "The defect's energy in the perfect crystal less that at its best place found at the core, each over the same cell without it, so that a positive value means attraction. The defect is defined by the atoms added and removed, and may take any shape. The main value has the Fermi level at the middle of each method's own gap, and on each side the charge that HSE06 makes stable there, among those found. The cores' own bands keep their filling.", "cell": "A periodic cell of 576 atoms, 15.2 Å long along the line, has two straight dislocations of opposite sign. Each lies 19 Å from the nearest other, and the cell was strained to cancel its mean stress, except along the line. They were begun undissociated, and the cell is too small for widely split partials. One dislocation takes the defect.", "method": "Plane-wave PAW DFT in our DFT code, at 0 K, with no vibrations or spin–orbit coupling. Every run has a cutoff of 330 eV (the middle of its fade, and below the program's default for many elements) and Gaussian smearing of 0.01 eV. r²SCAN relaxed the structures, at its own lattice. The values in HSE06 and a dielectric-dependent r²SCAN hybrid (18.4% exact exchange, which is 1/ε∞ in r²SCAN) are single points on those. Each supercell's energy follows our DFT code's search for lower electronic states, magnetic ones included. The reference is a perfect supercell of 576 atoms with the same length along the line. Forces are under 0.02 eV/Å, at the k-point (¼, ¼, ¼). Charged cells have Kumagai and Oba's correction, with r²SCAN's static permittivity (a mean of 8.5), and the two cells are aligned by the potential at the atoms farthest from the cores. A charge counts only where our own test finds its carriers bound to the defect, and not spread through the cell or along a core. A carrier that only a hybrid's own relaxation would trap is missed.", "search": "At the core the learned potential PET-MAD made 93 relaxations, from unlike hollows and other places and from random leaps. At each charge of the main search another learned potential relaxed 73 starts. In 136 more in all, the interstitial had changed places with a near atom. DFT relaxed 27 structures: the lowest of those, and at other charges its own lowest and some with a bond opened, and some for their likeness to the crystal's best. The perfect crystal was searched likewise, with 6 in DFT.", "known_errors": "This kind of calculation missed its small check against measurements. In Si, r²SCAN binds neutral O 44% and neutral B 90% more strongly than measured, and neutral Au 53% more weakly, though measurements average over sites. A weaker check of sites, mostly against images of nitride alloys, passed with 9 of 10: in eight cases in GaN, AlN and diamond (four from one experiment) r²SCAN puts the solute on the observed side of the core, as its size alone would, and in GaN it picks the dislocation that gathers more Al, but not the one that gathers more Mg. Binding energies in other hosts, and the charge levels, are unchecked. In 15 repeats, a cell with 1.8 times the atoms changed r²SCAN's binding by 0.025 eV (3%) on average, and by up to 0.08 eV (20%) for a charged dopant in GaAs. In 5, a longer line changed it by 0.016 eV (1%) on average. In 29 random cases, two searches from different seeds, one twice as wide and neither with exchanges of atoms, gave main values within 0.05 eV in 25. For a vacancy and an interstitial in SiC they differed by 0.6 and 0.7 eV (19 and 66%). In 6 cases the energy at some charge differed by over 0.1 eV, so the other charges and the levels are less sure. On 67 bindings in 14 semiconductors, r²SCAN in VASP differed by 0.024 eV (2%) on average, and at most by 0.18 eV (43%), for Cu in InP. That leaves out five in which VASP ended in another spin state, and those in which it gave no value. In 58 tests of r²SCAN, PBEsol and RPBE on small cells, these settings gave forces within 0.5% of those at 600 eV with the default cores.", "doubts": ["Some of these results are doubtful; see the notes after them."], "charge": {"at_the_core": 1, "in_the_perfect_crystal": 1}, "binding_energy_eV": {"r²SCAN": 0.2, "HSE06": 0.06, "dielectric-dependent r²SCAN hybrid": 0.16}, "agreement": "All find attraction. They span 0.14 eV, or 100% of their mean size.", "by_charge": {"+3": {"r²SCAN at the core": "not calculated", "r²SCAN in the perfect crystal": "leaves holes in a band"}, "+1": {"r²SCAN at the core": "4 S + 1 Zn at 2.30–2.79 Å, 0.0 μB", "r²SCAN in the perfect crystal": "4 S + 6 Zn at 2.33–2.81 Å, 0.0 μB", "binding_eV": {"r²SCAN": 0.2, "HSE06": 0.06}}, "0": {"r²SCAN at the core": "4 S + 1 Zn at 2.32–2.78 Å, 1.0 μB", "r²SCAN in the perfect crystal": "leaves electrons in a band"}, "−1": {"r²SCAN at the core": "4 S + 1 Zn at 2.37–2.86 Å, 0.0 μB", "r²SCAN in the perfect crystal": "leaves electrons in a band"}, "−3": {"r²SCAN at the core": "leaves electrons in a band", "r²SCAN in the perfect crystal": "not calculated"}}, "charge_levels": {"about": "Transitions between the charges that count, in eV above the perfect crystal's valence edge, so with no shallow, hydrogen-like ones. HSE06 has only the charges that r²SCAN makes stable, or nearly so, in or near its gap, at the core or in the crystal. The core's are given only within the window in which the clean core stays neutral, as judged by the clean array's bands and by opening a bond to trap two carriers. Here it's narrowed by a deeper trap, which separate runs found by relaxing a guest's charged form without the guest.", "r²SCAN": {"crystal's_gap": 2.71, "in_the_perfect_crystal": "none found", "window": [0.12, 2.52], "at_the_core": {"+1/0": 1.88, "0/−1": 1.95}, "binding_eV_with_the_Fermi_level_at_the_window's_ends": [0.2, 1.41]}, "HSE06": {"crystal's_gap": 3.38, "in_the_perfect_crystal": "none found", "window": [0.43, 3.19], "at_the_core": {"+1/−1": 2.47}, "binding_eV_with_the_Fermi_level_at_the_window's_ends": [0.06, 1.51]}}, "by_place": {"about": "r²SCAN's binding at each unlike place that it relaxed, with the charge +1 there and in the perfect crystal.", "columns": ["x from the core's middle (Å)", "y", "the clean site's volume (% over the crystal's)", "nearest atoms", "binding (eV)"], "rows": [[2.2, 0.1, -0.1, "4 S + 1 Zn at 2.30–2.79 Å", 0.2], [-0.6, 0.5, 0.7, "4 S + 2 Zn at 2.39–2.85 Å", 0.15], [1.2, 3.5, 0.7, "4 S + 3 Zn at 2.33–2.86 Å", 0.13], [-0.2, 0.7, 0.6, "5 S + 3 Zn at 2.34–2.92 Å", 0.1], [3.6, -2.5, -1.2, "4 S + 4 Zn at 2.32–2.85 Å", 0.04], [-0.3, 2.8, 0.7, "4 S + 3 Zn at 2.35–2.81 Å", 0.0], [-4.2, 0.7, -0.2, "4 S + 4 Zn at 2.30–2.87 Å", -0.01], [5.6, 2.9, 0.3, "4 Zn + 6 S at 2.53–2.84 Å", -0.25]]}, "structures_in_r²SCAN": {"about": "Of the main states. Atoms are given in Å from the guest, with z along the line, and at the core y normal to {111}. The crystal's nearest neighbours are 2.33 Å apart. An interstitial's clean site is the six nearest atoms of the clean cell. A Löwdin charge depends on its basis, and suits only a comparison of the two places.", "clean_core": {"period_ang": 3.81, "in_7.62_ang_of_line": {"rings_of_3_4_5_or_7_atoms": {}, "atoms_without_their_four_usual_neighbours": {}}, "shortest_and_longest_bonds_ang": {"Zn–S": [2.28, 2.53]}, "least_and_greatest_bond_angle_deg": [91, 132]}, "at_the_core": {"ang_from_the_core's_middle": 2.2, "clean_site's_Voronoi_volume_percent_over_the_crystal's": -0.1, "electron's_potential_energy_at_the_clean_site_over_the_far_atoms'_eV": 0.03, "nearest_atoms": "4 S + 1 Zn at 2.30–2.79 Å", "host_atoms_that_moved_over_0.3_bonds": 3, "Lowdin_charge_e": 0.61, "moment_added_to_the_cell_muB": 0.0, "charge_correction_eV": 0.08, "atoms": ["Li 0.00 0.00 0.00", "S 0.44 -1.96 -1.13", "S -0.94 1.20 -1.92", "S -1.00 1.27 1.96", "S 2.34 1.20 -0.26", "Zn -1.58 -1.07 2.03", "Zn 2.59 -1.16 -0.86", "Zn -2.12 2.11 0.10", "Zn 1.28 2.07 1.75", "S -2.65 -1.76 0.13", "Zn -0.77 -1.13 -2.91", "Zn 1.27 2.04 -2.16", "S 0.46 -1.84 2.88", "Zn 2.62 -1.02 3.00"]}, "in_the_perfect_crystal": {"nearest_atoms": "4 S + 6 Zn at 2.33–2.81 Å", "host_atoms_that_moved_over_0.3_bonds": 0, "Lowdin_charge_e": 0.6, "moment_added_to_the_cell_muB": 0.0, "charge_correction_eV": 0.09, "atoms": ["Li 0.00 0.00 0.00", "S -1.10 0.78 -1.91", "S 0.01 -2.33 0.00", "S -1.10 0.78 1.91", "S 2.20 0.78 0.00", "Zn -1.14 -1.62 -1.98", "Zn -1.14 -1.62 1.98", "Zn -2.29 1.62 0.00", "Zn 1.15 1.62 -1.98", "Zn 1.15 1.62 1.98", "Zn 2.30 -1.62 0.00"]}}, "notes_on_the_results": {"doubts": ["Atoms over two bonds from the defect moved by up to 0.8 Å, so the core has shifted or been rebuilt, and the value holds for one defect in each 15 Å of line."]}, "run_times": ["r²SCAN relaxation of the host alone in the dipole's cell, with a search for lower electronic states, in our DFT code (576 atoms): 40 s on one H100.", "a search of a defect's sites and shapes, with the learned potential PET-MAD, 2 runs (576 atoms): 319 to 575 s each on 16 vCPUs (AMD EPYC 9755).", "r²SCAN relaxation of the defect in the dipole's cell, with a search for lower electronic states, in our DFT code, 27 runs (577 atoms): 39 to 154 s each on one H100.", "relaxations with a learned potential, and not DFT, 13 runs (577 atoms): 5 to 25 s each on one shared H100.", "r²SCAN relaxation of the host after the guest has left, in the dipole's cell, with a search for lower electronic states, in our DFT code, 6 runs (576 atoms): 44 to 52 s each on one H100.", "HSE06 single point of the defect in the dipole's cell, with a search for lower electronic states, in our DFT code, 4 runs (577 atoms): 92 to 95 s each on one H100.", "HSE06 single point of the host alone in the dipole's cell, with a search for lower electronic states, in our DFT code (576 atoms): 89 s on one H100.", "r²SCAN relaxation of carriers that the clean core traps, in the dipole's cell, with a search for lower electronic states, in our DFT code, 2 runs (576 atoms): 45 to 57 s each on one H100.", "dielectric-dependent r²SCAN hybrid single point of the defect in the dipole's cell, with a search for lower electronic states, in our DFT code (577 atoms): 129 s on one H100.", "dielectric-dependent r²SCAN hybrid single point of the host alone in the dipole's cell, with a search for lower electronic states, in our DFT code (576 atoms): 123 s on one H100.", "r²SCAN relaxation of the host alone in the perfect supercell, with a search for lower electronic states, in our DFT code (576 atoms): 36 s on one H100.", "r²SCAN relaxation of the defect in the perfect supercell, with a search for lower electronic states, in our DFT code, 6 runs (577 atoms): 40 to 49 s each on one H100.", "HSE06 single point of the defect in the perfect supercell, with a search for lower electronic states, in our DFT code (577 atoms): 90 s on one H100.", "HSE06 single point of the host alone in the perfect supercell, with a search for lower electronic states, in our DFT code (576 atoms): 92 s on one H100.", "dielectric-dependent r²SCAN hybrid single point of the defect in the perfect supercell, with a search for lower electronic states, in our DFT code (577 atoms): 126 s on one H100.", "dielectric-dependent r²SCAN hybrid single point of the host alone in the perfect supercell, with a search for lower electronic states, in our DFT code (576 atoms): 130 s on one H100."]}